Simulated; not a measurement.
{"formula": "VFe4Al3", "space_group": "P4/mmm", "property": "magnetic ground state among collinear orders", "method": {"name": "r²SCAN", "program": "dft", "known_error": "On metals of V to Ni other than oxides and halides in our tests, it told rightly whether a magnet has a net moment or is an antiferromagnet in 82 of 96, made strong magnets' net moments 14% too large on average, and gave moments to 13 of 22 that have no magnetic order. Its competing phases and elements may have used any of our builds. Put on one zero, their energies agreed within 0.13 meV per atom in nine of ten, but about one magnetic run in fifty ended in another state."}, "notes": ["The moments are spins alone, and a site's is that within a sphere whose radius is about 0.4 of its atom's shortest bond.", "A label such as Fe1 counts that element's sites, in the structure's order.", "r²SCAN puts the magnetic metals Cr, Fe and Co too low in energy beside many of their compounds, so one that has been made can seem unstable, most of all where that element is among its competing phases.", "Plain r²SCAN's moments in the antiferromagnetic metals that we tested were about right where the measured ones are large, but 1 to 2 μB too high where those are about 2 μB or less. Plain r²SCAN also gives moments, small or large, to many metals that have no magnetic order."], "caution": "Some of these results are doubtful; see the notes after them.", "values": {"magnetic_order": "antiferromagnetic", "kind_of_order_is_decided_in_this_method": true, "net_moment_μB_per_formula_unit": 0.0, "site_moments_μB": {"Fe1": [0.55, -0.55], "Fe2": [2.1, -2.1]}, "list_of_orders_from_another_structure_or_filling": [{"order": "the ground state's order (spins opposed in half of the Fe2–Fe2 pairs at 2.85 Å, all at 3.04 Å and none at 8.74 Å)", "energy_meV_per_magnetic_atom": -48}, {"order": "spins opposed in half of the Fe2–Fe2 pairs at 2.85 Å, all at 3.04 Å and all at 8.74 Å", "energy_meV_per_magnetic_atom": -47}, {"order": "spins opposed in none of the Fe2–Fe2 pairs at 2.85 Å, all at 3.04 Å and all at 8.74 Å", "energy_meV_per_magnetic_atom": -38}, {"order": "spins opposed in all of the Fe2–Fe2 pairs at 2.85 Å, all at 3.04 Å and all at 8.74 Å", "energy_meV_per_magnetic_atom": -16.3}, {"order": "parallel spins on Fe2 with Fe1 opposed", "energy_meV_per_magnetic_atom": 0}]}, "structure": {"cell": {"a": 2.846, "c": 11.782}, "sites": [["V", "1a", 0, 0, 0], ["Fe", "2h", 0.5, 0.5, 0.1152], ["Fe", "2h", 0.5, 0.5, 0.3708], ["Al", "1b", 0, 0, 0.5], ["Al", "2g", 0, 0, 0.241]], "relaxed_in": "r²SCAN", "starting_structure": "a calculated one from the Alexandria database"}, "ground_state": {"method": "r²SCAN", "program": "dft", "energy_above_hull_meV_per_atom": 73}, "notes_on_the_results": {"notes": ["By their coarse meshes of k-points, the list's energies can be several meV off.", "The runs in the list of orders had another structure, spin state or filling of the orbitals than the ground state, so their energies don't measure the coupling of its spins.", "Spins are parallel out to 2.71 Å, and opposed in half of the Fe1–Fe1 pairs at 2.85 Å and in half of the Fe2–Fe2 pairs at 2.85 Å.", "This is the lowest state found from 39 collinear starts. The list's distances and energies, per Fe, are from rougher runs with fewer k-points, on one structure close to the final one. With the two compared states relaxed and with the full k-points, this state lies 6.7 meV per Fe below parallel spins. The list leaves out further states, from −12.4 up.", "Parallel spins gain 40 meV per Fe when they are relaxed from the opposed order's symmetrised structure and larger moments. The comparison of the orders is with that state.", "In its magnetic order, a distortion strains the crystal by up to 0.9%, which is averaged out in the structure that is given."]}}